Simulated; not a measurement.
{"formula": "SnIrTe", "space_group": "P2_1", "property": "refractive index and optical absorption", "method": {"name": "r²SCAN by independent particles, moved to HSE06's gap, without excitons, local fields, phonons or spin–orbit coupling", "program": "dft", "known_error": "In our tests on 54 crystals with direct gaps over 1.2 eV, it missed the refractive index measured below the gap by 3% on average, while Abbe numbers were about a quarter too high, and absorption near the edge was often only half the measured."}, "notes": ["If p, d or f levels of Ir and Te form a band edge, spin–orbit coupling mixes them, which can brighten a weak or forbidden transition, though not one that parity forbids.", "The onsets share the error of HSE06's gap. In our tests on nine compounds of Pd, Pt or Ir without moments, none an oxide, fluoride or chloride, HSE06 missed the measured gap by 0.3 eV on average, either way.", "Coordinates of k are in the reciprocal axes of the conventional cell.", "The remaining notes are on the crystal's structure and ground state.", "With spin–orbit coupling a gap in r²SCAN is usually too narrow, so it needn't be nearer the real one than the gap without."], "caution": "Some of these results are doubtful; see the notes after them.", "values": {"refractive_index_at_long_wavelengths": 4.34, "electronic_permittivity": 18.8, "refractive_index_at_589_nm": 4.71, "refractive_index_at_589_nm_by_polarisation": {"at 24° from a": 4.56, "along b": 4.78, "at 49° from c": 4.79}, "birefringence_at_long_wavelengths": 0.129, "birefringence_at_589_nm": 0.23, "abbe_number": null, "onset_of_direct_absorption_at_1_per_μm_eV": 1.2, "onset_above_band_gap_eV": 0.3, "onset_of_direct_absorption_at_10_per_μm_eV": 1.39, "direct_absorption_at_589_nm_per_μm": 33, "efficiency_of_an_ideal_solar_cell_0.5_μm_thick_by_direct_absorption_percent": 22.5}, "structure": {"cell": {"a": 6.708, "b": 6.606, "c": 6.804, "beta": 115.21}, "sites": [["Sn", "2a", 0.1429, 0, 0.1324], ["Sn", "2a", 0.352, 0.4944, 0.4219], ["Ir", "2a", 0.2652, 0.1446, 0.5452], ["Ir", "2a", 0.2793, 0.6477, 0.0387], ["Te", "2a", 0.1496, 0.7702, 0.6282], ["Te", "2a", 0.3414, 0.2757, 0.9317]], "relaxed_in": "r²SCAN", "starting_structure": "a calculated one from the Alexandria database"}, "ground_state": {"method": "r²SCAN", "program": "dft", "energy_above_hull_meV_per_atom": 17, "magnetic_order": "none"}, "notes_on_the_results": {"notes": ["Every transition is moved up by 0.32 eV, which makes the least direct gap 1.14 eV, as in HSE06. The band gap in HSE06 is 0.90 eV, and without phonons nothing is absorbed between the two.", "The transition across r²SCAN's least direct gap, at a point near k = (0.03, 0, 0.43), is weak: its Kane energy 2|p|²/m is 0.13 eV, as a mean over polarisations. The first transition at that point whose mean Kane energy is 1 eV or more lies 2.08 eV higher.", "The polarisations' onsets lie close together: their spread, from where one reaches 1 per μm to where all do, is 0.07 eV.", "Up to 8 eV, the mean ε₂, smoothed by 0.1 eV, has a peak of 25 at 3.1 eV.", "Light of 589 nm lies above the direct gap, so the index there is the real part of a complex one, which we haven't tested and which can change fast with the wavelength. The mean index doesn't rise from 656 nm to 486, where it is 5.17 and 4.42, so it has no Abbe number.", "Sunlight (AM1.5G) offers 52.1 mA/cm² above the band gap of 0.90 eV, of which a film 500 nm thick on a mirror, with no reflection at its front, absorbs 40.6 by direct transitions. With only the radiative loss of a perfect absorber with that gap, a film's efficiency would be 22.5%.", "Spin–orbit coupling, which is left out, narrows the least direct gap by 0.15 eV, and may move the onsets by as much.", "The remaining notes are on the crystal's structure and ground state.", "Another structure of this formula, one from Alexandria in space group P2_1/c, lies 15 meV per atom below the crystal.", "Without spin–orbit coupling, a narrow gap in r²SCAN of a compound of Sb, Te, Hg or Tl can be too wide as well as too narrow."]}, "run_times": {"this_property": ["HSE06 single point with band energies (12 atoms, 56 k-points, bands at 11 k-points): 54 s on 16 vCPUs (AMD EPYC).", "HSE06 single point (12 atoms, 56 k-points): 31 s on 16 vCPUs (AMD EPYC).", "r²SCAN single point with independent-particle optics (12 atoms, 120 k-points, 60-point k-mesh for the optics, 166 bands, k·p interpolation between the k-points): 1.9 min on 4 vCPUs (AMD EPYC).", "r²SCAN single point with independent-particle optics (12 atoms, 120 k-points, 1 k-point for the optics, 38 empty bands): 61 s on 4 vCPUs (AMD EPYC).", "Together these used 34 vCPU-minutes."]}}